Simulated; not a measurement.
{"formula": "Li2CdGeO4", "space_group": "Pmn2_1", "property": "Raman spectrum", "method": {"name": "harmonic modes at Γ, from force constants, Born charges and Raman tensors by perturbation theory in r²SCAN, with Placzek's formula for a powder's areas at 532 nm and 300 K, off resonance", "program": "The DFT code, with our own scripts for the modes, their symmetries and their areas", "known_error": "In our tests on 40 insulators, half of 110 measured Raman lines were met within 1.4%, and nine in ten within 7%; the line of largest area was the one that is measured strongest in 8 of 10 crystals (whose spectra we took from memory), and no efficiency was set against a measured one."}, "notes": ["Strongest means of largest area. Widths aren't calculated, and a narrow line may stand taller.", "Only a few kinds of bond are examined in naming a mode's motion, so it may also stretch others.", "Stability away from Γ wasn't calculated.", "The remaining notes are on the crystal's structure and ground state.", "The gap in r²SCAN is typically 20 to 30% too narrow, by our tests."], "values": {"lines_allowed_by_symmetry": 45, "strongest_line_cm-1": 745, "strongest_line_percent_of_area": 17, "strongest_line_efficiency_1e-9_per_cm_per_sr": 48, "total_efficiency_1e-9_per_cm_per_sr": 280, "lines": [{"frequency_cm-1": 72, "symmetry": "A2", "area_percent_of_strongest": 39, "kinetic_energy_and_motion": "Cd 73%"}, {"frequency_cm-1": 86, "symmetry": "A1", "area_percent_of_strongest": 44, "kinetic_energy_and_motion": "Cd 92%"}, {"frequency_cm-1": 95, "symmetry": "B2", "area_percent_of_strongest": "<1", "kinetic_energy_and_motion": "Cd 86%"}, {"frequency_cm-1": 140, "symmetry": "B2", "area_percent_of_strongest": 2, "kinetic_energy_and_motion": "Cd 49%, Ge 30%, O 19%"}, {"frequency_cm-1": 144, "symmetry": "A1", "area_percent_of_strongest": 8, "kinetic_energy_and_motion": "Ge 56%, O 31%; shifts GeO₄ groups"}, {"frequency_cm-1": 153, "symmetry": "B1", "area_percent_of_strongest": 2, "kinetic_energy_and_motion": "Cd 43%, O 37%"}, {"frequency_cm-1": 155, "symmetry": "A1", "area_percent_of_strongest": 5, "kinetic_energy_and_motion": "Cd 46%, Ge 35%, O 17%"}, {"frequency_cm-1": 176, "symmetry": "B2", "area_percent_of_strongest": 4, "kinetic_energy_and_motion": "Ge 59%, O 24%; shifts GeO₄ groups"}, {"frequency_cm-1": 180, "symmetry": "A2", "area_percent_of_strongest": 3, "kinetic_energy_and_motion": "O 81%, Li 18%; turns GeO₄ groups"}, {"frequency_cm-1": 198, "symmetry": "A2", "area_percent_of_strongest": 6, "kinetic_energy_and_motion": "Ge 55%, O 34%; shifts GeO₄ groups"}, {"frequency_cm-1": 283, "symmetry": "B1", "area_percent_of_strongest": 2, "kinetic_energy_and_motion": "O 68%, Li 26%"}, {"frequency_cm-1": 289, "symmetry": "A2", "area_percent_of_strongest": 2, "kinetic_energy_and_motion": "O 70%, Li 30%; bends GeO₄ groups"}, {"frequency_cm-1": 298, "symmetry": "A1", "area_percent_of_strongest": 57, "kinetic_energy_and_motion": "O 72%, Ge 16%; turns GeO₄ groups"}, {"frequency_cm-1": 311, "symmetry": "B2", "area_percent_of_strongest": "<1", "kinetic_energy_and_motion": "O 86%; turns GeO₄ groups"}, {"frequency_cm-1": 315, "symmetry": "B1", "area_percent_of_strongest": 5, "kinetic_energy_and_motion": "O 62%, Ge 28%"}, {"frequency_cm-1": 336, "symmetry": "B1", "area_percent_of_strongest": 1, "kinetic_energy_and_motion": "O 80%; bends GeO₄ groups"}, {"frequency_cm-1": 370, "symmetry": "A1", "area_percent_of_strongest": 41, "kinetic_energy_and_motion": "O 57%, Li 22%, Ge 18%"}, {"frequency_cm-1": 377, "symmetry": "A2", "area_percent_of_strongest": 3, "kinetic_energy_and_motion": "O 75%, Cd 16%; turns GeO₄ groups"}, {"frequency_cm-1": 383, "symmetry": "A2", "area_percent_of_strongest": 1, "kinetic_energy_and_motion": "Li 58%, O 40%"}, {"frequency_cm-1": 384, "symmetry": "B2", "area_percent_of_strongest": 2, "kinetic_energy_and_motion": "O 71%, Li 16%; bends GeO₄ groups"}, {"frequency_cm-1": 386, "symmetry": "B1", "area_percent_of_strongest": "<1", "kinetic_energy_and_motion": "O 80%; turns GeO₄ groups"}, {"frequency_cm-1": 398, "symmetry": "A1", "area_percent_of_strongest": 34, "kinetic_energy_and_motion": "O 84%; bends GeO₄ groups"}, {"frequency_cm-1": 411, "symmetry": "B2", "area_percent_of_strongest": 4, "kinetic_energy_and_motion": "O 72%, Li 21%; bends GeO₄ groups"}, {"frequency_cm-1": 412, "symmetry": "A2", "area_percent_of_strongest": 3, "kinetic_energy_and_motion": "Li 54%, O 44%"}, {"frequency_cm-1": 415, "symmetry": "B1", "area_percent_of_strongest": 3, "kinetic_energy_and_motion": "Li 80%, O 20%"}, {"frequency_cm-1": 423, "symmetry": "B2", "area_percent_of_strongest": 2, "kinetic_energy_and_motion": "Li 50%, O 45%"}, {"frequency_cm-1": 426, "symmetry": "A1", "area_percent_of_strongest": 5, "kinetic_energy_and_motion": "Li 73%, O 23%"}, {"frequency_cm-1": 446, "symmetry": "A1", "area_percent_of_strongest": 36, "kinetic_energy_and_motion": "Li 61%, O 38%"}, {"frequency_cm-1": 459, "symmetry": "A2", "area_percent_of_strongest": "<1", "kinetic_energy_and_motion": "Li 75%, O 25%"}, {"frequency_cm-1": 462, "symmetry": "B1", "area_percent_of_strongest": 6, "kinetic_energy_and_motion": "Li 73%, O 26%"}, {"frequency_cm-1": 464, "symmetry": "A1", "area_percent_of_strongest": 19, "kinetic_energy_and_motion": "Li 60%, O 38%"}, {"frequency_cm-1": 466, "symmetry": "B2", "area_percent_of_strongest": 6, "kinetic_energy_and_motion": "Li 59%, O 35%"}, {"frequency_cm-1": 473, "symmetry": "B1", "area_percent_of_strongest": "<1", "kinetic_energy_and_motion": "Li 79%, O 20%"}, {"frequency_cm-1": 478, "symmetry": "A2", "area_percent_of_strongest": "<1", "kinetic_energy_and_motion": "Li 61%, O 37%"}, {"frequency_cm-1": 483, "symmetry": "B2", "area_percent_of_strongest": 1, "kinetic_energy_and_motion": "Li 58%, O 38%"}, {"frequency_cm-1": 489, "symmetry": "B2", "area_percent_of_strongest": "<1", "kinetic_energy_and_motion": "Li 76%, O 19%"}, {"frequency_cm-1": 495, "symmetry": "A1", "area_percent_of_strongest": 37, "kinetic_energy_and_motion": "Li 48%, O 42%"}, {"frequency_cm-1": 686, "symmetry": "A1", "area_percent_of_strongest": 18, "kinetic_energy_and_motion": "O 84%, Ge 16%; stretches Ge–O antisymmetrically"}, {"frequency_cm-1": 696, "symmetry": "B2", "area_percent_of_strongest": 5, "kinetic_energy_and_motion": "O 83%, Ge 17%; stretches Ge–O antisymmetrically"}, {"frequency_cm-1": 708, "symmetry": "B1", "area_percent_of_strongest": 9, "kinetic_energy_and_motion": "O 83%, Ge 17%; stretches Ge–O antisymmetrically"}, {"frequency_cm-1": 709, "symmetry": "A1", "area_percent_of_strongest": 43, "kinetic_energy_and_motion": "O 86%; stretches Ge–O antisymmetrically"}, {"frequency_cm-1": 722, "symmetry": "A2", "area_percent_of_strongest": 12, "kinetic_energy_and_motion": "O 81%, Ge 19%; stretches Ge–O antisymmetrically"}, {"frequency_cm-1": 723, "symmetry": "B2", "area_percent_of_strongest": 4, "kinetic_energy_and_motion": "O 90%; stretches Ge–O"}, {"frequency_cm-1": 745, "symmetry": "A1", "area_percent_of_strongest": 100, "kinetic_energy_and_motion": "O 97%; stretches Ge–O"}, {"frequency_cm-1": 773, "symmetry": "B2", "area_percent_of_strongest": 5, "kinetic_energy_and_motion": "O 89%; stretches Ge–O"}], "optical_modes_by_where_symmetry_allows_them": {"Raman": "10A2", "Raman and infrared": "13A1 + 9B1 + 13B2"}, "mean_electronic_permittivity": 3.29}, "structure": {"cell": {"a": 6.656, "b": 5.436, "c": 5.13}, "sites": [["Li", "4b", 0.25, 0.1705, 0], ["Cd", "2a", 0, 0.6834, 0.0039], ["Ge", "2a", 0, 0.3143, 0.4935], ["O", "2a", 0, 0.2957, 0.1507], ["O", "2a", 0, 0.6315, 0.5733], ["O", "4b", 0.2124, 0.1649, 0.6222]], "relaxed_in": "r²SCAN", "starting_structure": "a measured one from the Crystallography Open Database"}, "ground_state": {"method": "r²SCAN", "program": "dft", "energy_above_hull_meV_per_atom": 0, "magnetic_order": "none"}, "notes_on_the_results": {"notes": ["In the vibration at 745 cm⁻¹, with the largest move of an atom taken as 0.1 Å, the first-order changes of length include +0.03 to +0.11 Å for Ge–O (1.76 to 1.77 Å long), −0.04 to −0.02 Å for Li–O (1.94 to 2.02 Å long, and changing most at 1.95) and −0.05 to −0.01 Å for Cd–O (2.17 to 2.24 Å long, and changing most at 2.17).", "For the three strongest lines, the sites with at least 15% of the kinetic energy are: O3 (83%) in the A1 line at 745 cm⁻¹; O3 (40%), O1 (27%) and Ge (16%) in the A1 line at 298 cm⁻¹; Cd (92%) in the A1 line at 86 cm⁻¹. An element's sites are numbered in the structure's order.", "Polar modes are given at their transverse frequencies, with only the Raman area that is scattered within about 15 cm⁻¹ of those. Their longitudinal and oblique waves scatter at other frequencies, up to 802 cm⁻¹, and are left out of the lines, the total and the shares."]}, "run_times": {"this_property": ["r²SCAN DFPT Γ-point phonons, permittivity and Born charges with their ground state (16 atoms, 54 k-points, further k-points of its own for the field's response): 3.8 min on 4 vCPUs (Intel Xeon Platinum 8124M).", "r²SCAN DFPT Raman tensors and χ⁽²⁾ with their ground state (16 atoms, 3×3×3 k-mesh, 100-point k-mesh for the density and further k-points of its own for the field's response): 2.6 min on 16 vCPUs (Intel Xeon).", "Together these used 57 vCPU-minutes."]}}